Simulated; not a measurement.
{"formula": "FeAu", "space_group": "P4/mmm", "property": "relaxed structure and formation energy", "method": {"name": "r²SCAN", "program": "our DFT code", "known_error": "On magnetic metals in our tests, it missed measured formation enthalpies by 0.08 eV per atom and volumes by 2% on average. Its competing phases and elements may have used one too. Put on one zero, their energies agreed within 0.13 meV per atom in nine of ten, but about one magnetic run in fifty ended in another state."}, "notes": ["A learned potential took the relaxation's first steps, and DFT finished it. No distortion of lower symmetry was looked for, except any that an order of spins or orbitals brings, so the crystal may be unstable against one.", "The values with spin–orbit coupling rest on a further run, with no atom moved and the spins started along c. All the others leave it out. In our tests on six compounds, our DFT code and VASP differed by 0.01 eV per atom on average in the coupling's effect on the formation energy.", "The hull is built from a list of measured and predicted phases of these elements, in the same method. Most of those were relaxed by a learned potential and then loosely by DFT, which in a few left the potential's cell as it was.", "In our tests the cohesive energies of 22 transition metals missed by 0.4 eV per atom on average, and a compound carries its elements' errors in proportion.", "The states at the Fermi level are averaged over about 0.1 eV.", "The formation energy is relative to ferromagnetic bcc Fe and fcc Au.", "r²SCAN puts the magnetic metals Cr, Fe and Co too low in energy beside many of their compounds, so one that has been made can seem unstable, most of all where that element is among its competing phases. In our tests, the formation energies of CoSb, Co₂P, Zr₂Co, HfCo₂, FeGe, FeSi and Cr₃Si lay about 0.1 to 0.2 eV per atom above measured ones, but those of Pt's alloys with Cr or Fe (CrPt₃, FePt, FePt₃ and Fe₃Pt) lay about as far below.", "r²SCAN can give a metal moments that are too large, or that the real one lacks, and can choose the wrong order."], "values": {"formation_energy_eV_per_atom": 0.111, "energy_above_hull_meV_per_atom": 111, "cohesive_energy_eV_per_atom": 3.93, "band_gap_eV": 0.0, "states_at_fermi_level_per_eV_per_atom": 0.53, "unenhanced_sommerfeld_coefficient_mJ_per_K2_per_mol_of_atoms": 1.24, "density_g_per_cm3": 13.93, "volume_Å3_per_atom": 15.06, "magnetic_order": "ferromagnetic", "kind_of_order_is_decided_in_this_method": true, "net_moment_μB_per_formula_unit": 3.12, "formation_energy_with_spin_orbit_eV_per_atom": 0.083, "band_gap_with_spin_orbit_eV": 0.0, "states_at_fermi_level_with_spin_orbit_per_eV_per_atom": 0.56, "dimensions_of_bonding": 3, "is_polar": false, "nearest_neighbours_Å": {"Fe–Au": 2.77}, "neighbours": {"Fe": "8 Au at 2.77 Å and 4 Fe at 2.78 Å [cuboctahedron]", "Au": "8 Fe at 2.77 Å and 4 Au at 2.78 Å [cuboctahedron]"}, "lowest_mixture_of_other_formulas": [{"formula": "Au", "share_of_atoms": 0.5}, {"formula": "Fe", "share_of_atoms": 0.5}], "energy_above_that_mixture_meV_per_atom": 111}, "structure": {"cell": {"a": 2.78, "c": 3.899}, "sites": [["Fe", "1a", 0, 0, 0], ["Au", "1d", 0.5, 0.5, 0.5]], "relaxed_in": "r²SCAN", "before_relaxation": {"source": "a calculated one from the Materials Cloud three-dimensional crystals database, as copied in the data set Massive Atomic Diversity", "space_group": "P4/mmm", "cell": {"a": 2.731, "c": 3.859}, "sites": [["Fe", "1a", 0, 0, 0], ["Au", "1d", 0.5, 0.5, 0.5]]}}, "notes_on_the_results": {"notes": ["Another structure of this formula, one from the Materials Project in space group R-3m, lies 112 meV per atom above the crystal."]}, "run_times": {"relaxation_and_ground_state": ["Our DFT code, r²SCAN single point, 7 runs: from 5 s (2 atoms, 256 k-points, spin-polarised) to 16 s (8 atoms, 576 k-points, spin-polarised, light settings) on 4 vCPUs (AMD EPYC), summing to 70 s.", "Our DFT code, r²SCAN single point, 2 runs (8 atoms, spin-polarised): 9 s (576 k-points, light settings) and 17 s (1,734 k-points) on 16 vCPUs (AMD EPYC).", "Our DFT code, r²SCAN relaxation, 2 runs (spin-polarised, 5 steps): 13 s (4 atoms, 588 k-points) and 15 s (2 atoms, 2,916 k-points) on 4 vCPUs (AMD EPYC).", "Our DFT code, r²SCAN relaxation, 5 runs (spin-polarised): from 9 s (4 atoms, 600 k-points, 8 steps) to 26 s (8 atoms, 1,734 k-points, 6 steps) on 16 vCPUs, summing to 74 s.", "Our DFT code, r²SCAN single point, 2 runs (4 atoms, 1,152 k-points, spin-polarised, light settings): 12 to 18 s each on 4 vCPUs (AMD EPYC).", "Our DFT code, r²SCAN single point with band energies (2 atoms, 6,936 k-points, bands at 591 k-points, spin-polarised): 17 s on 4 vCPUs (AMD EPYC).", "Our DFT code, r²SCAN single point with density of states (2 atoms, 4,608 k-points, spin-polarised): 18 s on 4 vCPUs (AMD EPYC).", "Our DFT code, r²SCAN+SOC single point with density of states (2 atoms, 4,608 k-points): 37 s on 16 vCPUs (AMD EPYC).", "Together these used 47 vCPU-minutes."]}}